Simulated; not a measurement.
{"formula": "Fe2MoO4", "space_group": "C2/m", "property": "relaxed structure and formation energy", "method": {"name": "r²SCAN+U (U = 2.5 eV on Fe and 2.7 eV on Mo)", "program": "our DFT code", "known_error": "On oxides and halides with a U in our tests, it missed measured formation enthalpies by 0.03 eV per atom and volumes by 1% on average. Its competing phases and elements may have used one too. Put on one zero, their energies agreed within 0.13 meV per atom in nine of ten, but about one magnetic run in fifty ended in another state."}, "notes": ["A learned potential took the relaxation's first steps, and DFT finished it. No distortion of lower symmetry was looked for, except any that an order of spins or orbitals brings, so the crystal may be unstable against one.", "The hull is built from a list of measured and predicted phases of these elements, in the same method. Most of those were relaxed by a learned potential and then loosely by DFT, which in a few left the potential's cell as it was.", "The energies of the metals with a U, and of O₂, F₂ and Cl₂, each have a shift that is fitted to measured formation enthalpies.", "A label such as Fe1 counts that element's sites, in the structure's order.", "The formation energy is relative to Fe's fitted energy, Mo's fitted energy and O₂'s fitted energy.", "In r²SCAN+U, our DFT code puts Mo₂O₃, of which our lists have no measured sample, 0.2 eV per Mo below a mixture of Mo and MoO₂, with the metal at its fitted energy. VASP, whose U acts on other orbitals, puts it 0.1 eV above. So the energy of a reaction in which trivalent Mo changes its valence is unsure by a few tenths of an eV per Mo, which can bear on the energy above the hull.", "The gap in r²SCAN+U may be too narrow, but a U on Mo or W can also open a gap in a crystal that is really a metal.", "r²SCAN+U can choose the wrong magnetic order, or give one to a crystal that really has none.", "With a U, an order of the d orbitals can distort a crystal far more than it really does."], "caution": "Some of these results are doubtful; see the notes after them.", "structure": {"cell": {"a": 10.593, "b": 6.087, "c": 6.045, "beta": 124.78}, "sites": [["Fe", "4e", 0.25, 0.25, 0], ["Fe", "4i", 0.3687, 0, 0.6228], ["Mo", "2a", 0, 0, 0], ["Mo", "2c", 0, 0, 0.5], ["O", "4i", 0.2423, 0, 0.246], ["O", "4i", 0.2463, 0, 0.7636], ["O", "8j", 0.0004, 0.2471, 0.7531]], "relaxed_in": "r²SCAN+U (U = 2.5 eV on Fe and 2.7 eV on Mo)", "before_relaxation": {"source": "a calculated one from the Materials Project", "space_group": "Imma", "cell": {"a": 6.087, "b": 6.338, "c": 8.718}, "sites": [["Fe", "4c", 0.25, 0.25, 0.25], ["Fe", "4e", 0, 0.25, 0.6325], ["Mo", "4a", 0, 0, 0], ["O", "8h", 0, 0.0055, 0.2491], ["O", "8i", 0.2443, 0.25, 0.0014]]}}, "values": {"formation_energy_eV_per_atom": -1.731, "energy_above_hull_meV_per_atom": 0, "band_gap_eV": 1.39, "gap_is_direct": false, "least_direct_gap_eV": 1.66, "density_g_per_cm3": 5.64, "volume_Å3_per_atom": 11.43, "magnetic_order": "ferrimagnetic", "kind_of_order_is_decided_in_this_method": false, "net_moment_μB_per_formula_unit": 1.0, "dimensions_of_bonding": 3, "is_polar": false, "nearest_neighbours_Å": {"Fe–O": 1.87, "Mo–O": 2.11}, "neighbours": {"Fe1": "6 O (2 at 2.07, 2 at 2.16 and 2 at 2.17 Å) [FeO₆ octahedron]", "Fe2": "4 O (1 at 1.87, 1 at 1.91 and 2 at 1.92 Å) [FeO₄ tetrahedron]", "Mo1": "6 O (2 at 2.11 and 4 at 2.12 Å) [MoO₆ octahedron]", "Mo2": "6 O (4 at 2.14 and 2 at 2.15 Å) [MoO₆ octahedron]", "O1": "3 Fe (1 at 1.87 and 2 at 2.16 Å) and 1 Mo at 2.11 Å", "O2": "3 Fe (1 at 1.91 and 2 at 2.07 Å) and 1 Mo at 2.15 Å", "O3": "2 Fe at 1.92 and 2.17 Å and 2 Mo at 2.12 and 2.14 Å"}, "shortest_distances_of_other_pairs_Å": {"Mo–Mo": 3.02, "Fe–Fe": 3.04, "Fe–Mo": 3.05}, "lowest_mixture_of_other_formulas": [{"formula": "Fe3O4", "space_group": "Imma", "share_of_atoms": 0.5, "formation_energy_eV_per_atom": -1.65, "structure_is_from": "the Materials Project"}, {"formula": "FeMo2O4", "space_group": "I4_1/amd", "share_of_atoms": 0.5, "formation_energy_eV_per_atom": -1.8, "structure_is_from": "our own calculations"}], "energy_above_that_mixture_meV_per_atom": -7}, "measured": ["Measured on Fe2MoO4 (inverse spinel, Fd-3m): saturation moment per atom 0.0257 μB (0 K)."], "notes_on_the_results": {"notes": ["The crystal's relaxation began in space group Imma with 14 atoms in the primitive cell, and didn't keep that symmetry.", "Through its 6 O, Fe1 shares edges with 2 Fe and 4 Mo, and corners with 6 Fe (Fe–O–Fe 124 to 126°). Through its 4 O, Fe2 shares corners with 6 Fe (Fe–O–Fe 124 to 126°) and 6 Mo. Through its 6 O, each Mo shares edges with 4 Fe and 2 Mo, and corners with 6 Fe.", "Another structure of this formula, one from the Materials Project in space group Imma, lies 20 meV per atom above the crystal.", "The magnetic order is undecided, since the runs disagree on how the lowest states rank.", "Occupations of the d shells' natural orbitals, out of 1 for each spin, with U = 2.5 eV on Fe and 2.7 eV on Mo: Fe1, majority 1.00, 0.99 × 2, 0.98 × 2 and minority 0.97, 0.14, 0.10, 0.04 × 2; Fe2, majority 1.00 × 2, 0.99 × 3 and minority 0.23, 0.21, 0.20, 0.13, 0.12; Mo1, majority 0.96, 0.95, 0.94, 0.30 × 2 and minority 0.27, 0.26, 0.14 × 2, 0.13; Mo2, majority 0.98 × 2, 0.96, 0.30 × 2 and minority 0.25 × 2, 0.13, 0.11, 0.10.", "The electrons with a U may settle in several states, and this is the lowest that a search found in this cell. The orbitals with a U have less symmetry than the starting structure, and the atoms were free to follow.", "The band gap runs from the top of the valence bands at the zone-boundary point k = (0.5, 0.5, −0.5) in the majority spin to the bottom of the conduction bands at a point near k = (0.69, 0, 0.26) in the other. The least direct gap within one spin lies at the zone-boundary point k = (0, 0, 0.5). Here k is in the reciprocal axes of the conventional cell.", "A U works against bonds between atoms of Mo or W, and favours moments in their place. In our tests the U stretched the Mo–Mo pairs of four halides 0.6 to 0.7 Å beyond their measured lengths, which r²SCAN alone missed by 0.2 to 0.3. It stretched two other crystals' by 0.2, and left several as they were. In this crystal, atoms of Mo or W have moments, and their polyhedra share edges or faces. Not all such neighbours really bond. But if these do, their moments, their couplings and the gap may be false, and a form with shorter bonds may be more stable. An oxide may also seem much more stable than it is: of 36 with such moments, the U lowered the energy above the hull in 28, and by over 100 meV per atom in 11."]}, "run_times": {"relaxation_and_ground_state": ["The learned potential PET-OMat, first guess at the structure, which DFT may not use (14 atoms): 12 s on 4 vCPUs (Intel Xeon).", "Our DFT code, r²SCAN+U single point, 33 runs: from 8 s (14 atoms, 4×4×4 k-mesh, light settings) to 64 s (28 atoms, 36 k-points, spin-polarised, light settings) on 4 vCPUs, summing to 13 min.", "Our DFT code, r²SCAN+U search for the lowest filling of the orbitals, 3 runs (14 atoms, 16 k-points, spin-polarised, light settings): 35 s to 2.2 min each on 4 vCPUs, summing to 3.9 min.", "Our DFT code, r²SCAN+U relaxation (14 atoms, 5×5×5 k-mesh, spin-polarised, 6 steps): 32 s on 4 vCPUs (Intel Xeon).", "Our DFT code, r²SCAN+U relaxation, 4 runs (spin-polarised): from 13 s (14 atoms, 4×4×4 k-mesh, 7 steps) to 75 s (14 atoms, 5×5×5 k-mesh, 8 steps) on 16 vCPUs (Intel Xeon), summing to 2.4 min.", "Our DFT code, r²SCAN+U single point with band energies, 3 runs (14 atoms, 6×6×6 k-mesh, spin-polarised): from 32 s (bands at 26 k-points) to 78 s (bands at 57 k-points) on 4 vCPUs, summing to 2.9 min.", "Together these used 2.0 vCPU-hours."]}}